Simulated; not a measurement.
{"series": "Hyperfine couplings: oxygen vacancies in amorphous Ga–Zn oxide (Ga:Zn = 5:1)", "what_changes": "the site", "about": "These values are gathered from the members' own records, and the series may have further members that aren't given here. A pair of members is compared in the methods that have both. The methods disagree on it if two put it in opposite orders, each by more than any stated margin, and it's otherwise too close to tell if one is within that margin. Signs are counted likewise. A percentage is null where the mean size is within the margin. Agreement between methods doesn't show that they're right.", "quantities": [{"quantity": "the standard deviation of the whole ESR pattern at charge +1, in mT", "methods_and_checks": ["Plane-wave PAW DFT in VASP 6.6.1, with the potentials In_d, Ga_d_GW, Zn, O and H, at 450 eV, in a periodic amorphous cell of about 72 metal atoms, made self-consistent at the one k-point (¼, ¼, ¼). Each run begins with a rough one in PBEsol, which in a charged cell gives a BRMIX warning, as it starts from neutral atoms. Every run is a single point at a structure that r²SCAN relaxed in our DFT code, in a cell that a learned potential had quenched. A defect's structure is a minimum from a search about one site. It needn't be the lowest there, nor its charge the stable one. The cell has one defect for about 100 O, and a uniform background cancels any charge. Its O are matched to the perfect film's by the least movement, which also names any vacant site, and a distance from the defect is from the nearest of that site and its H. r²SCAN and LAK are meta-GGAs, and HSE06 is a screened hybrid. A hyperfine coupling, as ESR or ENDOR sees it, is between the cell's one unpaired electron and a nucleus, with the atoms at rest, scalar relativity and no spin–orbit coupling. It has an isotropic (Fermi contact) part and a dipolar one, and its principal values include both. The core's polarisation is included for O, and left out for the metals. The nuclear g-factors are 5.586 for ¹H, −0.758 for ¹⁷O, 1.231 for ¹¹⁵In, 1.344 for ⁶⁹Ga and 0.350 for ⁶⁷Zn, from PySCF's table. An atom's spin is that within its own sphere, so the atoms' spins add up to less than one, and H's small sphere holds only about 37% of a neutral H atom's. The spread is the share of the atoms over which the spin lies, by the participation ratio of their spins' sizes. The pattern's standard deviation is that in field of all the ESR lines together, resolved splittings included, from the couplings of all the cell's In, Ga and H, taken as those isotopes, over all directions, at a g of 2 and in a much greater field. It isn't one line's width, and where one nucleus gives most of it, ESR may see separate lines. In, Ga and Zn count as bonded to O within 2.65, 2.35 and 2.5 Å, and to H within 2.45, 2.2 and 2.25, and H to O within 1.3. Such a form is almost never the stable one, and many sites have none. Of about 2,100, 99% lay over the mean of the two neighbouring charges in HSE06, and a neutral H atom by 1.7 to 3.2 eV. In eight small radicals in r²SCAN, each element's largest principal values were on average within 3% of those of PySCF with all electrons. In another, whose spin lies in a p orbital of O, r²SCAN's isotropic part there was 50% too large, and HSE06's 4%. At a Zn with spin in its d shell, the core's term that is left out can exceed the isotropic coupling. In six defects' cells in r²SCAN, four k-points moved the largest isotropic coupling by at most 3%, though in three the gap closed, so a larger cell, which wasn't tried, might not hold the electron so. LAK's and HSE06's values are at r²SCAN's structure, and would differ at their own. No second code has repeated a film. Against the largest principal values at ten nuclei, of interstitial Zn in ZnSe, H in CaF₂, muonium in MgO and the radicals ZnH, GaO and InO, HSE06's median miss was 5%, with eight within 30%, which passes our bars of 15% and three quarters. r²SCAN's was 5%, and LAK's 6%. But the only Ga and In among them, in GaO and InO, were 46 and 68% too small in HSE06, 30 and 44% in r²SCAN, and 10 and 12% in LAK. We found no measured coupling of a vacancy, or in a film."], "members": [{"member": "cell 1, site 122", "r²SCAN": 155.9, "LAK": 168.0, "HSE06": 164.6}, {"member": "cell 1, site 136", "r²SCAN": 128.3, "LAK": 134.6, "HSE06": 131.7}, {"member": "cell 1, site 151", "r²SCAN": 102.4, "LAK": 105.2, "HSE06": 104.2}, {"member": "cell 1, site 154", "r²SCAN": 106.3, "LAK": 107.8, "HSE06": 109.2}, {"member": "cell 2, site 108", "r²SCAN": 135.3, "LAK": 141.2, "HSE06": 138.2}, {"member": "cell 2, site 115", "r²SCAN": 153.7, "LAK": 160.4, "HSE06": 157.4}, {"member": "cell 2, site 131", "LAK": 81.8, "HSE06": 82.2}, {"member": "cell 2, site 161", "r²SCAN": 95.5, "LAK": 97.5, "HSE06": 96.0}, {"member": "cell 3, site 145", "r²SCAN": 74.5, "LAK": 75.2, "HSE06": 74.7}, {"member": "cell 3, site 147", "r²SCAN": 63.7, "LAK": 64.1, "HSE06": 64.5}, {"member": "cell 3, site 162", "note": "Its form is shallow in r²SCAN, and may ionise in a larger cell.", "r²SCAN": 75.1, "LAK": 76.7, "HSE06": 76.9}, {"member": "cell 3, site 92"}, {"member": "cell 4, site 130", "r²SCAN": 84.6, "LAK": 85.7, "HSE06": 85.2}, {"member": "cell 4, site 147", "r²SCAN": 170.4, "LAK": 176.5, "HSE06": 176.2}, {"member": "cell 4, site 165", "r²SCAN": 70.4, "LAK": 70.7, "HSE06": 71.9}, {"member": "cell 4, site 169", "r²SCAN": 158.5, "LAK": 162.9, "HSE06": 162.5}, {"member": "cell 5, site 133", "r²SCAN": 99.8, "LAK": 101.6, "HSE06": 104.4}, {"member": "cell 5, site 145", "r²SCAN": 58.3, "LAK": 57.8, "HSE06": 59.3}, {"member": "cell 5, site 72", "r²SCAN": 124.3, "LAK": 127.4, "HSE06": 127.0}, {"member": "cell 5, site 85", "r²SCAN": 48.1, "LAK": 48.1, "HSE06": 49.4}, {"member": "cell 6, site 113", "note": "Its form relaxes to another structure in HSE06.", "r²SCAN": 45.1, "LAK": 46.7, "HSE06": 49.2}, {"member": "cell 6, site 129", "r²SCAN": 97.6, "LAK": 99.7, "HSE06": 98.9}, {"member": "cell 6, site 141", "r²SCAN": 60.7, "LAK": 60.5, "HSE06": 61.3}, {"member": "cell 6, site 142", "r²SCAN": 52.3, "LAK": 51.8, "HSE06": 52.6}, {"member": "cell 7, site 167", "r²SCAN": 117.8, "LAK": 123.1, "HSE06": 119.3}, {"member": "cell 7, site 171", "r²SCAN": 104.1, "LAK": 105.7, "HSE06": 105.9}, {"member": "cell 7, site 72", "note": "Its form is shallow in r²SCAN, and may ionise in a larger cell.", "r²SCAN": 116.9, "LAK": 123.3, "HSE06": 122.3}, {"member": "cell 7, site 93", "r²SCAN": 72.3, "LAK": 73.9, "HSE06": 73.8}, {"member": "cell 8, site 132", "note": "Its form is shallow in r²SCAN, and may ionise in a larger cell.", "r²SCAN": 71.9, "LAK": 72.1, "HSE06": 75.7}, {"member": "cell 8, site 133", "r²SCAN": 126.8, "LAK": 133.6, "HSE06": 131.3}, {"member": "cell 8, site 146", "r²SCAN": 112.0, "LAK": 116.5, "HSE06": 113.5}, {"member": "cell 8, site 161", "r²SCAN": 41.3, "LAK": 40.5, "HSE06": 41.7}]}, {"quantity": "⁶⁹Ga's isotropic coupling at the metal with the most spin at charge +1, in MHz", "methods_and_checks": ["Plane-wave PAW DFT in VASP 6.6.1, with the potentials In_d, Ga_d_GW, Zn, O and H, at 450 eV, in a periodic amorphous cell of about 72 metal atoms, made self-consistent at the one k-point (¼, ¼, ¼). Each run begins with a rough one in PBEsol, which in a charged cell gives a BRMIX warning, as it starts from neutral atoms. Every run is a single point at a structure that r²SCAN relaxed in our DFT code, in a cell that a learned potential had quenched. A defect's structure is a minimum from a search about one site. It needn't be the lowest there, nor its charge the stable one. The cell has one defect for about 100 O, and a uniform background cancels any charge. Its O are matched to the perfect film's by the least movement, which also names any vacant site, and a distance from the defect is from the nearest of that site and its H. r²SCAN and LAK are meta-GGAs, and HSE06 is a screened hybrid. A hyperfine coupling, as ESR or ENDOR sees it, is between the cell's one unpaired electron and a nucleus, with the atoms at rest, scalar relativity and no spin–orbit coupling. It has an isotropic (Fermi contact) part and a dipolar one, and its principal values include both. The core's polarisation is included for O, and left out for the metals. The nuclear g-factors are 5.586 for ¹H, −0.758 for ¹⁷O, 1.231 for ¹¹⁵In, 1.344 for ⁶⁹Ga and 0.350 for ⁶⁷Zn, from PySCF's table. An atom's spin is that within its own sphere, so the atoms' spins add up to less than one, and H's small sphere holds only about 37% of a neutral H atom's. The spread is the share of the atoms over which the spin lies, by the participation ratio of their spins' sizes. The pattern's standard deviation is that in field of all the ESR lines together, resolved splittings included, from the couplings of all the cell's In, Ga and H, taken as those isotopes, over all directions, at a g of 2 and in a much greater field. It isn't one line's width, and where one nucleus gives most of it, ESR may see separate lines. In, Ga and Zn count as bonded to O within 2.65, 2.35 and 2.5 Å, and to H within 2.45, 2.2 and 2.25, and H to O within 1.3. Such a form is almost never the stable one, and many sites have none. Of about 2,100, 99% lay over the mean of the two neighbouring charges in HSE06, and a neutral H atom by 1.7 to 3.2 eV. In eight small radicals in r²SCAN, each element's largest principal values were on average within 3% of those of PySCF with all electrons. In another, whose spin lies in a p orbital of O, r²SCAN's isotropic part there was 50% too large, and HSE06's 4%. At a Zn with spin in its d shell, the core's term that is left out can exceed the isotropic coupling. In six defects' cells in r²SCAN, four k-points moved the largest isotropic coupling by at most 3%, though in three the gap closed, so a larger cell, which wasn't tried, might not hold the electron so. LAK's and HSE06's values are at r²SCAN's structure, and would differ at their own. No second code has repeated a film. Against the largest principal values at ten nuclei, of interstitial Zn in ZnSe, H in CaF₂, muonium in MgO and the radicals ZnH, GaO and InO, HSE06's median miss was 5%, with eight within 30%, which passes our bars of 15% and three quarters. r²SCAN's was 5%, and LAK's 6%. But the only Ga and In among them, in GaO and InO, were 46 and 68% too small in HSE06, 30 and 44% in r²SCAN, and 10 and 12% in LAK. We found no measured coupling of a vacancy, or in a film."], "members": [{"member": "cell 1, site 122, Ga 0 (4 O)", "r²SCAN": 3895.0, "LAK": 4201.0, "HSE06": 4117.0}, {"member": "cell 1, site 136, Ga 8 (3 O)", "r²SCAN": 3205.0, "LAK": 3363.0, "HSE06": 3292.0}, {"member": "cell 1, site 151, Ga 48 (3 O)", "r²SCAN": 2558.0, "LAK": 2630.0, "HSE06": 2603.0}, {"member": "cell 1, site 154, Ga 50 (3 O)", "r²SCAN": 2643.0, "LAK": 2685.0, "HSE06": 2719.0}, {"member": "cell 2, site 108, Ga 8 (3 O)", "r²SCAN": 3383.0, "LAK": 3530.0, "HSE06": 3457.0}, {"member": "cell 2, site 115, Ga 40 (3 O)", "r²SCAN": 3844.0, "LAK": 4013.0, "HSE06": 3936.0}, {"member": "cell 2, site 131, Ga 50 (3 O)", "r²SCAN": 1979.0, "LAK": 2009.0, "HSE06": 2018.0}, {"member": "cell 2, site 161, Ga 55 (3 O)", "r²SCAN": 2371.0, "LAK": 2425.0, "HSE06": 2387.0}, {"member": "cell 3, site 145, Ga 3 (3 O)", "r²SCAN": 1843.0, "LAK": 1865.0, "HSE06": 1852.0}, {"member": "cell 3, site 147, Ga 54 (3 O)", "r²SCAN": 1575.0, "LAK": 1590.0, "HSE06": 1595.0}, {"member": "cell 3, site 162, Ga 16 (4 O)", "note": "Its form is shallow in r²SCAN, and may ionise in a larger cell.", "r²SCAN": 1841.0, "LAK": 1889.0, "HSE06": 1896.0}, {"member": "cell 3, site 92, Ga 48 (3 O)"}, {"member": "cell 4, site 130, Ga 3 (3 O)", "r²SCAN": 2087.0, "LAK": 2120.0, "HSE06": 2104.0}, {"member": "cell 4, site 147, Ga 26 (3 O)", "r²SCAN": 4263.0, "LAK": 4417.0, "HSE06": 4409.0}, {"member": "cell 4, site 165, Ga 40 (4 O)", "r²SCAN": 1490.0, "LAK": 1504.0, "HSE06": 1527.0}, {"member": "cell 4, site 169, Ga 53 (3 O)", "r²SCAN": 3964.0, "LAK": 4076.0, "HSE06": 4064.0}, {"member": "cell 5, site 133, Ga 56 (4 O)", "r²SCAN": 2477.0, "LAK": 2527.0, "HSE06": 2599.0}, {"member": "cell 5, site 145, Ga 22 (3 O)", "r²SCAN": 1086.0, "LAK": 1081.0, "HSE06": 1094.0}, {"member": "cell 5, site 72, Ga 39 (3 O)", "r²SCAN": 3092.0, "LAK": 3172.0, "HSE06": 3165.0}, {"member": "cell 5, site 85, Ga 1 (4 O)", "r²SCAN": 995.0, "LAK": 1005.0, "HSE06": 1034.0}, {"member": "cell 6, site 113, Ga 0 (3 O)", "note": "Its form relaxes to another structure in HSE06.", "r²SCAN": 881.0, "LAK": 921.0, "HSE06": 968.0}, {"member": "cell 6, site 129, Ga 37 (3 O)", "r²SCAN": 2440.0, "LAK": 2492.0, "HSE06": 2472.0}, {"member": "cell 6, site 141, Ga 48 (4 O)", "r²SCAN": 1237.0, "LAK": 1249.0, "HSE06": 1262.0}, {"member": "cell 6, site 142, Ga 15 (3 O)", "r²SCAN": 1052.0, "LAK": 1051.0, "HSE06": 1069.0}, {"member": "cell 7, site 167, Ga 13 (3 O)", "r²SCAN": 2942.0, "LAK": 3075.0, "HSE06": 2982.0}, {"member": "cell 7, site 171, Ga 52 (3 O)", "r²SCAN": 2603.0, "LAK": 2644.0, "HSE06": 2649.0}, {"member": "cell 7, site 72, Ga 14 (3 O)", "note": "Its form is shallow in r²SCAN, and may ionise in a larger cell.", "r²SCAN": 2916.0, "LAK": 3079.0, "HSE06": 3054.0}, {"member": "cell 7, site 93, Ga 11 (3 O)", "r²SCAN": 1690.0, "LAK": 1746.0, "HSE06": 1736.0}, {"member": "cell 8, site 132, Ga 39 (4 O)", "note": "Its form is shallow in r²SCAN, and may ionise in a larger cell.", "r²SCAN": 1623.0, "LAK": 1643.0, "HSE06": 1729.0}, {"member": "cell 8, site 133, Ga 51 (3 O)", "r²SCAN": 3165.0, "LAK": 3339.0, "HSE06": 3282.0}, {"member": "cell 8, site 146, Ga 24 (3 O)", "r²SCAN": 2801.0, "LAK": 2914.0, "HSE06": 2838.0}, {"member": "cell 8, site 161, Ga 38 (3 O)", "r²SCAN": 672.0, "LAK": 661.0, "HSE06": 684.0}]}]}